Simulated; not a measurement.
{"material": "amorphous SiO₂/largely crystalline HfO₂ with an oxide layer of 50% Ag and 50% V", "family": "dipole layers between amorphous silica and largely crystalline hafnia", "design": {"dopant": "Ag", "codopant": "V", "share": 50}, "added_cations_1e14_per_cm2": {"Ag": 3.63, "V": 3.63}, "method": "Learned potentials made this structure. NEP89 quenched the two films, and PET-MAD relaxed them, and then, with every mass set to 25 u, melted the middle of the stack at 5000 K, held it at 3200 K for 4.5 ps, cooled it to 1400 K in 9 ps and then to 100 K, and relaxed it. r²SCAN at 500 eV (PAW, Γ point, dipole correction) then relaxed it for up to 12 steps, towards 0.12 eV/Å. Atoms tagged 0 stayed where the potentials put them, and those tagged 2 moved as one body. The undoped stacks' and crystalline oxides' values were calculated beforehand in the DFT code, with the same PAW files. A threshold shift is the vacuum step of a blank, which is the same stack with a layer of HfO₂, less this stack's.", "check_against_measurements": "This method missed its check: for six elements, differences between mean shifts were 0.32 V off, where 0.25 was allowed and predicting no change gives 0.44. That supports a large change's direction, and not its size. The other quantities are unchecked. No measured shift was compared for Ag. No measured shift was compared for V.", "limits": "There is no silicon channel, gate metal or fixed charge, and the layer was put at the interface by hand. The potentials have no explicit long-range electrostatics. PET-MAD's energies favour large dipoles more than r²SCAN's do, so it probably exaggerates differences between layers. The slab's free faces can set its gap. The melt's height is fixed by an assumed volume for each oxide, which the added thickness mostly repeats.", "note": "This is one small glass. Its step scatters from glass to glass by 0.6 to 1.2 V, depending on the layer, so only the mean of many is a prediction. A state's shares are as the DFT code divides it among the atoms, and another division would give other shares.", "zero_of_the_shifts": "The blank only adds HfO₂ to HfO₂, which should shift nothing, yet its vacuum step lies 0.26 ± 0.05 V from that of the stack with no layer, for an unknown cause. So the zero of these shifts is unsure by about that much, and those from the blank were mostly more negative than the measured ones.", "threshold_shift_of_all_cells_V": {"mean": -0.588, "standard_error": 0.077, "cells": 123, "mean_from_the_stack_with_no_layer": -0.32}, "r2SCAN": {"vacuum_step_hafnia_less_silica_eV": -0.639, "slab_gap_eV": 2.261, "highest_filled_state_shares": {"Si": 0.0, "O": 0.47, "Hf": 0.01, "Ag": 0.49, "V": 0.03}, "lowest_empty_state_shares": {"Si": 0.01, "O": 0.25, "Hf": 0.0, "Ag": 0.01, "V": 0.73}, "threshold_shift_V": -0.734, "largest_force_left_eV_per_angstrom": 0.469, "dopants": {"Ag": {"effective_coordination_number": 2.4, "oxygen_bond_angstrom": 2.229, "share_of_its_oxygens_on_Si": 0.12, "share_of_its_oxygens_on_Hf": 0.38}, "V": {"effective_coordination_number": 3.76, "oxygen_bond_angstrom": 1.719, "share_of_its_oxygens_on_Si": 0.2, "share_of_its_oxygens_on_Hf": 0.4}}, "Si_O_Si_bridges": 47, "oxygens_on_one_Si": 3, "O_O_bonds": 0}, "structure_from_the_learned_potentials": {"cell_angstrom": [10.5, 10.5, 29.0], "elements": "Si Si Si O Si O Si O O O O Si Si Si Si O O Si O Si Si O O Si O Si O O Si O O Si O Si O Si Si O Si Si Si O O O O O O O O Si O O O O Si O O O O O O O O O O O O O O O O O O Hf Hf O O O O O O O O O Hf O O O O O O O O Hf O O O Hf O Hf O O Hf O Hf Hf Hf O O O Hf O O Hf Hf O O Hf O O Hf Hf O O O Hf Hf O O Hf Hf O Hf O O O O Hf Hf O O Hf O O O O Ag V Ag O O O Ag O O V O O Ag V O O O V", "tags": "10111100011101110101110110100110100001000111000001010100100100000101011121111211211122212221211122121122112222222211222211212111121121211212122111111111111111111111", "positions_angstrom": [[2.856, 6.649, 11.253], [4.583, 10.281, 6.046], [5.661, 6.019, 10.986], [8.573, 9.999, 11.91], [9.867, 9.041, 11.722], [8.333, 3.857, 9.993], [7.96, 3.932, 8.432], [3.571, 0.845, 5.288], [2.392, 4.998, 7.55], [2.204, 8.966, 14.206], [5.862, 6.85, 9.619], [8.545, 6.336, 11.768], [2.43, 1.911, 5.805], [4.536, 0.639, 11.209], [4.411, 3.247, 10.288], [3.51, 0.561, 9.904], [4.439, 0.126, 7.649], [1.707, 3.922, 11.562], [9.932, 1.533, 7.304], [9.111, 3.505, 11.359], [7.838, 0.739, 11.162], [4.362, 6.42, 11.908], [4.771, 2.489, 8.827], [2.266, 9.405, 12.663], [5.418, 4.476, 10.557], [3.667, 1.329, 8.451], [3.115, 6.505, 9.661], [2.744, 3.464, 5.377], [8.448, 7.494, 6.603], [9.38, 7.594, 12.457], [3.683, 10.276, 12.316], [3.612, 7.319, 6.333], [1.759, 5.554, 11.731], [7.721, 10.218, 5.865], [0.664, 5.128, 5.684], [2.115, 6.365, 8.382], [6.062, 6.389, 8.072], [8.314, 2.157, 11.909], [2.249, 4.91, 5.925], [8.604, 1.15, 8.158], [9.87, 1.815, 5.701], [2.813, 3.617, 10.373], [10.213, 8.663, 10.185], [8.801, 6.507, 10.171], [9.361, 3.34, 5.363], [0.924, 1.578, 5.236], [7.606, 2.42, 7.973], [9.434, 7.773, 7.881], [8.337, 8.736, 5.563], [9.907, 7.333, 9.321], [4.711, 6.505, 7.211], [4.63, 2.221, 11.53], [7.852, 10.403, 7.477], [6.208, 0.345, 11.104], [9.651, 4.77, 6.107], [9.295, 4.494, 7.679], [0.671, 6.374, 9.084], [6.132, 10.405, 5.519], [3.072, 6.178, 5.277], [8.976, 4.856, 12.29], [4.128, 8.732, 5.747], [7.008, 7.414, 7.297], [8.808, 6.131, 5.773], [6.715, 4.896, 8.061], [2.352, 7.602, 7.343], [0.678, 9.797, 12.304], [8.712, 0.802, 5.121], [2.409, 8.109, 11.681], [2.51, 1.845, 7.432], [8.639, 0.832, 9.738], [6.917, 6.361, 11.975], [0.226, 3.348, 11.153], [8.668, 1.676, 23.805], [3.086, 6.92, 19.705], [8.592, 10.483, 19.695], [5.291, 3.422, 14.151], [1.488, 9.127, 16.701], [8.637, 3.427, 21.851], [2.09, 1.461, 19.538], [0.195, 3.126, 14.833], [0.983, 8.662, 23.879], [4.52, 8.587, 20.217], [4.428, 6.908, 18.217], [9.759, 5.153, 20.24], [4.792, 5.164, 22.335], [8.671, 8.668, 23.815], [8.635, 10.415, 21.859], [9.697, 6.792, 18.23], [5.912, 3.418, 22.039], [3.422, 1.669, 23.817], [8.64, 6.926, 21.85], [4.547, 1.706, 20.213], [0.667, 6.921, 22.05], [3.129, 3.413, 19.716], [7.286, 1.598, 19.932], [7.248, 5.169, 20.019], [3.423, 8.659, 23.805], [7.381, 6.917, 23.432], [9.738, 3.468, 18.2], [10.048, 5.172, 22.336], [9.09, 8.908, 16.428], [6.305, 8.872, 16.423], [7.376, 3.422, 23.431], [3.388, 6.898, 21.857], [8.322, 6.922, 19.703], [3.374, 10.394, 19.795], [10.048, 8.667, 22.348], [3.382, 10.421, 21.86], [3.383, 3.409, 21.852], [3.421, 5.155, 23.811], [10.048, 1.67, 22.343], [0.981, 1.67, 23.874], [0.978, 5.17, 23.869], [7.379, 10.419, 23.439], [5.721, 8.468, 18.373], [6.99, 3.464, 18.222], [0.66, 3.42, 22.053], [2.132, 10.416, 23.449], [6.232, 8.665, 23.863], [0.661, 10.417, 22.065], [8.365, 3.416, 19.733], [5.783, 5.136, 18.479], [6.227, 5.168, 23.861], [2.041, 8.861, 19.555], [8.668, 5.176, 23.802], [0.535, 5.152, 18.682], [5.837, 1.756, 18.451], [4.801, 10.39, 18.367], [6.941, 6.809, 18.178], [2.131, 6.912, 23.442], [0.415, 8.481, 18.316], [1.985, 5.167, 20.124], [4.791, 1.669, 22.341], [7.289, 8.821, 19.646], [6.229, 1.675, 23.864], [9.827, 1.738, 20.177], [7.642, 0.252, 14.845], [4.799, 8.663, 22.339], [0.54, 1.854, 18.288], [5.907, 10.419, 22.055], [9.778, 8.62, 20.159], [2.132, 3.416, 23.44], [5.913, 6.914, 22.04], [4.504, 5.162, 20.146], [7.539, 0.362, 17.767], [1.352, 1.267, 16.497], [5.384, 0.608, 14.444], [7.699, 9.861, 16.307], [9.092, 1.766, 14.794], [5.582, 2.011, 16.365], [10.18, 10.457, 18.375], [2.166, 3.309, 12.967], [10.468, 8.433, 14.787], [4.474, 3.378, 18.265], [2.999, 3.314, 15.567], [1.742, 2.601, 14.567], [1.671, 6.776, 18.205], [3.728, 10.452, 15.897], [5.128, 5.894, 14.257], [2.149, 10.342, 15.664], [5.4, 4.951, 16.334], [1.738, 3.572, 18.205], [1.87, 0.948, 14.089], [4.816, 3.416, 15.714]]}, "structure_after_r2SCAN": {"cell_angstrom": [10.5, 10.5, 29.0], "elements": "Si Si Si O Si O Si O O O O Si Si Si Si O O Si O Si Si O O Si O Si O O Si O O Si O Si O Si Si O Si Si Si O O O O O O O O Si O O O O Si O O O O O O O O O O O O O O O O O O Hf Hf O O O O O O O O O Hf O O O O O O O O Hf O O O Hf O Hf O O Hf O Hf Hf Hf O O O Hf O O Hf Hf O O Hf O O Hf Hf O O O Hf Hf O O Hf Hf O Hf O O O O Hf Hf O O Hf O O O O Ag V Ag O O O Ag O O V O O Ag V O O O V", "tags": "10111100011101110101110110100110100001000111000001010100100100000101011121111211211122212221211122121122112222222211222211212111121121211212122111111111111111111111", "positions_angstrom": [[2.859, 6.691, 11.258], [4.583, 10.281, 6.046], [5.643, 6.025, 11.006], [8.584, 9.941, 11.841], [9.88, 8.976, 11.747], [8.347, 3.835, 9.988], [7.96, 3.932, 8.432], [3.571, 0.845, 5.288], [2.392, 4.998, 7.55], [2.499, 8.57, 14.026], [5.868, 6.843, 9.62], [8.537, 6.295, 11.758], [2.43, 1.911, 5.805], [4.617, 0.587, 11.13], [4.428, 3.235, 10.289], [3.504, 0.553, 9.88], [4.439, 0.126, 7.649], [1.77, 3.882, 11.532], [9.932, 1.533, 7.304], [9.151, 3.488, 11.341], [7.917, 0.725, 11.122], [4.366, 6.498, 11.878], [4.771, 2.489, 8.827], [2.347, 9.461, 12.635], [5.419, 4.471, 10.591], [3.667, 1.329, 8.451], [3.092, 6.473, 9.662], [2.744, 3.464, 5.377], [8.448, 7.494, 6.603], [9.378, 7.532, 12.463], [3.926, 10.035, 12.144], [3.612, 7.319, 6.333], [1.857, 5.504, 11.815], [7.721, 10.218, 5.865], [0.664, 5.128, 5.684], [2.115, 6.365, 8.382], [6.062, 6.389, 8.072], [8.414, 2.114, 11.892], [2.249, 4.91, 5.925], [8.604, 1.15, 8.158], [9.87, 1.815, 5.701], [2.838, 3.615, 10.314], [10.238, 8.624, 10.204], [8.799, 6.48, 10.164], [9.361, 3.34, 5.363], [0.924, 1.578, 5.236], [7.606, 2.42, 7.973], [9.434, 7.773, 7.881], [8.337, 8.736, 5.563], [9.906, 7.316, 9.324], [4.711, 6.505, 7.211], [4.642, 2.163, 11.486], [7.852, 10.403, 7.477], [6.296, 0.36, 11.01], [9.651, 4.77, 6.107], [9.295, 4.494, 7.679], [0.661, 6.354, 9.064], [6.132, 10.405, 5.519], [3.072, 6.178, 5.277], [8.992, 4.824, 12.285], [4.128, 8.732, 5.747], [7.008, 7.414, 7.297], [8.808, 6.131, 5.773], [6.715, 4.896, 8.061], [2.352, 7.602, 7.343], [0.658, 9.691, 12.418], [8.712, 0.802, 5.121], [2.327, 8.155, 11.559], [2.51, 1.845, 7.432], [8.736, 0.831, 9.716], [6.92, 6.331, 11.996], [0.265, 3.368, 11.124], [9.274, 1.003, 23.485], [3.706, 6.246, 19.395], [9.168, 9.797, 19.386], [5.905, 2.911, 13.82], [2.273, 8.647, 16.64], [9.244, 2.754, 21.531], [2.696, 0.756, 19.197], [0.682, 2.674, 14.83], [1.59, 7.989, 23.558], [5.149, 7.923, 19.881], [5.052, 6.26, 17.901], [10.367, 4.484, 19.91], [5.399, 4.492, 22.015], [9.278, 7.996, 23.494], [9.242, 9.743, 21.539], [10.327, 6.154, 17.926], [6.519, 2.745, 21.718], [4.029, 0.996, 23.497], [9.247, 6.254, 21.529], [5.155, 1.026, 19.867], [1.274, 6.248, 21.729], [3.731, 2.735, 19.396], [7.879, 0.906, 19.558], [7.854, 4.502, 19.695], [4.03, 7.987, 23.485], [7.988, 6.245, 23.111], [10.322, 2.794, 17.89], [10.654, 4.5, 22.016], [9.644, 8.172, 16.112], [6.842, 8.074, 15.995], [7.983, 2.749, 23.111], [3.995, 6.225, 21.537], [8.942, 6.245, 19.386], [3.982, 9.713, 19.475], [10.654, 7.995, 22.028], [3.989, 9.748, 21.54], [3.99, 2.736, 21.531], [4.028, 4.483, 23.491], [10.655, 0.997, 22.023], [1.588, 0.998, 23.553], [1.585, 4.497, 23.549], [7.986, 9.747, 23.119], [6.345, 7.815, 18.066], [7.582, 2.789, 17.909], [1.267, 2.747, 21.732], [2.739, 9.743, 23.128], [6.839, 7.993, 23.543], [1.268, 9.744, 21.745], [8.961, 2.742, 19.413], [6.395, 4.466, 18.181], [6.833, 4.496, 23.54], [2.64, 8.158, 19.363], [9.275, 4.504, 23.482], [1.155, 4.495, 18.357], [6.409, 1.088, 18.083], [5.366, 9.709, 17.999], [7.564, 6.149, 17.853], [2.738, 6.239, 23.122], [1.06, 7.837, 18.084], [2.592, 4.503, 19.795], [5.398, 0.997, 22.021], [7.892, 8.132, 19.364], [6.836, 1.002, 23.544], [10.421, 1.064, 19.858], [8.284, -0.414, 14.583], [5.406, 7.991, 22.018], [1.108, 1.188, 18.006], [6.514, 9.746, 21.734], [10.386, 7.958, 19.854], [2.738, 2.743, 23.12], [6.52, 6.241, 21.72], [5.104, 4.487, 19.827], [8.032, -0.454, 17.439], [1.816, 0.72, 16.123], [6.035, -0.029, 14.144], [8.256, 9.105, 15.966], [9.663, 1.199, 14.699], [6.225, 1.448, 15.987], [10.724, 9.787, 18.043], [2.276, 3.032, 12.81], [11.046, 7.644, 14.558], [5.06, 2.718, 17.926], [3.536, 2.73, 15.189], [2.16, 2.115, 14.346], [2.301, 6.124, 17.884], [4.28, 10.054, 15.48], [6.378, 6.231, 14.865], [2.695, 9.79, 15.442], [6.042, 4.334, 16.046], [2.325, 2.885, 17.915], [2.305, 0.439, 13.706], [5.422, 2.848, 15.334]]}, "run_times": ["melt and quench of 2 cells with the learned potential PET-MAD, 64 runs (164 atoms): 2,254 to 5,257 s each on 4 vCPUs (AMD EPYC, Intel Xeon).", "r²SCAN relaxation, 126 runs (164 atoms): 85 to 1,202 s each on 16 vCPUs (AMD EPYC, Intel Xeon).", "HSE06 single point, 4 runs (164 atoms): 884 to 1,703 s each on 16 vCPUs (Intel Xeon)."]}